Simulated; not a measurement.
{"formula": "Y2Au5Zn5", "space_group": "Pmmm", "property": "plasma frequency and Fermi velocity", "method": {"name": "r²SCAN", "program": "The DFT code and BoltzTraP2 26.3.1", "known_error": "In our tests on 28 metals, its plasma frequencies missed the measured ones by 13% in the median and were mostly too high, most of all in the magnets Fe and FeSn, at 1.7 and 2.6 times the measured."}, "notes": ["BoltzTraP2 interpolated the bands from 2820 irreducible k-points. The sums over the Fermi surface are at 300 K, without spin–orbit coupling. The plasma frequency is Drude's, unscreened. All electrons are taken to have one mean free path λ, which isn't calculated. Correlations that make electrons heavier are left out."], "structure": {"cell": {"a": 4.475, "b": 5.232, "c": 9.35}, "sites": [["Y", "1a", 0, 0, 0], ["Y", "1g", 0, 0.5, 0.5], ["Au", "1d", 0.5, 0, 0.5], ["Au", "2q", 0, 0, 0.32], ["Au", "2r", 0, 0.5, 0.1655], ["Zn", "1f", 0.5, 0.5, 0], ["Zn", "4v", 0.5, 0.2506, 0.2469]], "relaxed_in": "r²SCAN", "starting_structure": "a calculated one from the Alexandria database"}, "values": {"plasma_frequency_eV": 4.79, "rms_fermi_velocity_1e5_m_per_s": 6.02, "resistivity_times_mean_free_path_1e-16_ohm_m2": 14.9, "lowest_plasma_frequency_eV": 3.98, "highest_plasma_frequency_eV": 5.88, "resistivity_times_mean_free_path_along_best_axis_1e-16_ohm_m2": 11.1, "resistivity_times_mean_free_path_along_worst_axis_1e-16_ohm_m2": 19.5}, "ground_state": {"method": "r²SCAN", "program": "dft", "energy_above_hull_meV_per_atom": 24, "magnetic_order": "none"}, "notes_on_the_results": {"notes": ["The plasma frequency is 5.88 eV along a, 4.31 along b and 3.98 along c, with a root mean square of 4.79. On their own k-mesh, these sums have 0.44 states per eV and atom at the Fermi level.", "The resistivity times λ is 11.1 × 10⁻¹⁶ Ω m² along a, 16.8 along b and 19.5 along c, with a harmonic mean of 14.9."]}, "run_times": {"this_property": ["r²SCAN single point with band energies, 12 runs (12 atoms, 210 k-points): from 13 s (bands at 72 k-points) to 34 s (bands at 940 k-points) on 16 vCPUs, summing to 5.0 min.", "BoltzTraP2, band interpolation and Boltzmann transport, 5 runs (12 atoms, 8 bands): from 7 s (72 irreducible k-points) to 52 s (2,820 irreducible k-points) on 4 vCPUs (Intel Xeon), summing to 91 s.", "Together these used 85 vCPU-minutes."]}}